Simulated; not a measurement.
{"formula": "Cs2LiCrH6", "space_group": "P-3m1", "property": "magnetic ordering temperature, exchange couplings and magnons", "method": {"name": "r²SCAN fit to collinear orders' energies, with a classical Monte Carlo", "program": "The DFT code and UppASD 6.0.2", "known_error": "On insulators in our tests, it came within a quarter of the measured ordering temperature for 8 of 17, and was mostly too high."}, "notes": ["These values belong to the calculated collinear order, which may well not be the real one, and another order would have others.", "The couplings are from the energies of collinear orders, with the relaxed crystal held. 12 runs were made, in cells of up to 40 atoms. The k-meshes have 18 to 36 points.", "The model leaves out anisotropy, which can hold a collinear order against a small gain.", "The Curie–Weiss temperature is much rougher than an ordering temperature, and can have the wrong sign where couplings compete.", "A coupling's neighbours are the number of such pairs that an atom of its first site has, on average.", "With the same couplings, quantum spins S would have mean-field and Curie–Weiss temperatures (S + 1)/S times as large as these classical ones.", "For Cr, Mn, Fe and Ni, r²SCAN's couplings are about 1.2 to 2.2 times too strong (judging by Alaei et al., arXiv:2504.15764). Classical spins order too low, which partly hides that in the temperature.", "The remaining notes are on the crystal's structure and ground state.", "r²SCAN can choose the wrong magnetic order, or give one to a crystal that really has none."], "caution": "Some of these results are doubtful; see the notes after them.", "structure": {"cell": {"a": 6.257, "c": 5.012}, "sites": [["Cs", "2d", "1/3", "2/3", 0.2352], ["Li", "1a", 0, 0, 0], ["Cr", "1b", 0, 0, 0.5], ["H", "6i", 0.1274, 0.8726, 0.7139]], "relaxed_in": "r²SCAN", "starting_structure": "a guess, made by putting other elements into another crystal's structure, and relaxing or resizing it with learned potentials"}, "values": {"neel_temperature_K": null, "mean_field_temperature_K": null, "curie_weiss_temperature_K": -2.8, "model_keeps_the_order": false, "magnon_bandwidth_meV": null, "mean_spins_with_what_they_induce_μB": {"Cr": 3.0}, "chief_couplings": [{"pair": "Cr–Cr", "distance_Å": 5.01, "neighbours": 2, "spins": "opposed", "J_meV": -0.34}, {"pair": "Cr–Cr", "distance_Å": 6.26, "neighbours": 6, "spins": "67% opposed", "J_meV": -0.03}, {"pair": "Cr–Cr", "distance_Å": 8.02, "neighbours": 12, "spins": "33% opposed", "J_meV": 0.01}]}, "ground_state": {"method": "r²SCAN", "program": "dft", "energy_above_hull_meV_per_atom": 0, "magnetic_order": "antiferromagnetic"}, "notes_on_the_results": {"notes": ["They are fitted to E = −Σ J e·e over pairs of unit vectors, so a positive J favours parallel spins. There are 3 couplings, out to 8.0 Å, which take in those of longer bonds. The fit misses the energies by 0.00 meV per spin, where those energies span 0.76 meV per spin.", "All of one atom's couplings add up to: Cr +0.81 meV. In such a sum each counts as positive where it favours this order. In the model, parallel spins lie 0.76 meV per spin above this order, with the structure held.", "Cooled in UppASD, the model ends in a spiral or canted state, 0.03 meV per spin below this order. That gain is 7.1% of the cooled state's energy. In that state the Cr–Cr pairs at 6.26 Å that are parallel in this order have a mean cosine of −0.50, and the Cr–Cr pairs at 8.02 Å that are opposed in this order have a mean cosine of +0.50.", "In a classical Monte Carlo (UppASD) the cooled state orders at 1.6 K, against 3.4 K in mean field. Since that state isn't the collinear order that was calculated, neither of its temperatures is given as a value.", "The remaining notes are on the crystal's structure and ground state.", "Without a U, the gap in r²SCAN of a compound with moments on an open d shell can be several times too narrow."]}, "run_times": {"this_property": ["r²SCAN single point, 6 runs (20 atoms, spin-polarised): from 9 s to 21 s (both of those: 36 k-points) on 4 vCPUs (Intel Xeon), summing to 91 s.", "r²SCAN single point, 6 runs (40 atoms, spin-polarised): from 5 s (18 k-points) to 22 s (20 k-points) on 16 vCPUs, summing to 77 s.", "UppASD, classical Heisenberg Monte Carlo temperature scan with the model's ground state (2 spins and 20 couplings per cell, supercells of some thousands of spins): 19 s on 16 vCPUs (Intel Xeon).", "Together these used 32 vCPU-minutes."]}}